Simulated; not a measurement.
{"formula": "Nb5N6", "space_group": "P6_3/mcm", "property": "Raman spectrum", "method": {"name": "harmonic modes at Γ, from force constants by perturbation theory in r²SCAN", "program": "The DFT code, with our own scripts for the modes and their symmetries", "known_error": "In our tests on 8 metals, half of 23 measured Raman lines were met within 2.1%, but three were 13 to 15% off."}, "notes": ["The lines' areas aren't calculated.", "The k-points can move a metal's low modes far: in our tests a denser mesh raised one by half in one metal, and made a large imaginary one real in another."], "caution": "Some of these results are doubtful; see the notes after them.", "structure": {"cell": {"a": 5.21, "c": 10.405}, "sites": [["Nb", "4d", "1/3", "2/3", 0], ["Nb", "6g", 0.3244, 0, 0.25], ["N", "12k", 0.3414, 0, 0.6221]], "relaxed_in": "r²SCAN", "starting_structure": "a measured one from the Crystallography Open Database"}, "values": {"lines_allowed_by_symmetry": 14, "strongest_line_cm-1": null, "strongest_line_percent_of_area": null, "strongest_line_efficiency_1e-9_per_cm_per_sr": null, "total_efficiency_1e-9_per_cm_per_sr": null, "lines": [{"frequency_cm-1": 115, "symmetry": "E2g", "kinetic_energy_and_motion": "Nb 89%"}, {"frequency_cm-1": 178, "symmetry": "E1g", "kinetic_energy_and_motion": "Nb 95%"}, {"frequency_cm-1": 180, "symmetry": "E2g", "kinetic_energy_and_motion": "Nb 98%"}, {"frequency_cm-1": 246, "symmetry": "E1g", "kinetic_energy_and_motion": "Nb 94%"}, {"frequency_cm-1": 293, "symmetry": "E2g", "kinetic_energy_and_motion": "Nb 97%"}, {"frequency_cm-1": 296, "symmetry": "A1g", "kinetic_energy_and_motion": "Nb 96%"}, {"frequency_cm-1": 423, "symmetry": "E1g", "kinetic_energy_and_motion": "N 95%"}, {"frequency_cm-1": 487, "symmetry": "E2g", "kinetic_energy_and_motion": "N 90%"}, {"frequency_cm-1": 521, "symmetry": "E1g", "kinetic_energy_and_motion": "N 95%; stretches Nb–N"}, {"frequency_cm-1": 538, "symmetry": "A1g", "kinetic_energy_and_motion": "N 97%"}, {"frequency_cm-1": 571, "symmetry": "E1g", "kinetic_energy_and_motion": "N 99%; stretches Nb–N"}, {"frequency_cm-1": 579, "symmetry": "E2g", "kinetic_energy_and_motion": "N 97%; stretches Nb–N"}, {"frequency_cm-1": 586, "symmetry": "E2g", "kinetic_energy_and_motion": "N 98%; stretches Nb–N"}, {"frequency_cm-1": 663, "symmetry": "A1g", "kinetic_energy_and_motion": "N 100%; stretches Nb–N"}], "optical_modes_by_where_symmetry_allows_them": {"Raman": "3A1g + 5E1g + 6E2g", "infrared": "3A2u + 5E1u", "neither Raman nor infrared": "A1u + 3A2g + 2B1g + 4B1u + 3B2g + 2B2u + 5E2u"}}, "ground_state": {"method": "r²SCAN", "program": "dft", "energy_above_hull_meV_per_atom": 0, "magnetic_order": "none"}, "notes_on_the_results": {"notes": ["In r²SCAN the crystal has no gap, so any laser would be in resonance.", "A separate calculation of its harmonic spectrum, by frozen waves, found no imaginary mode at its own wavevectors."]}, "run_times": {"this_property": ["r²SCAN DFPT Γ-point phonons with their ground state (22 atoms, 500 k-points): 23 min on 16 vCPUs (AMD EPYC)."]}}